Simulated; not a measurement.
{"formula": "Tb3Fe5O12", "space_group": "Ia-3d", "property": "relaxed structure and formation energy", "method": {"name": "r²SCAN+U (U = 2.5 eV on Fe)", "program": "our DFT code", "known_error": "On oxides and halides with a U in our tests, it missed measured formation enthalpies by 0.03 eV per atom and volumes by 1% on average. Its competing phases and elements may have used any of our builds. Put on one zero, their energies agreed within 0.13 meV per atom in nine of ten, but about one magnetic run in fifty ended in another state."}, "notes": ["A learned potential took the relaxation's first steps, and DFT finished it. No distortion of lower symmetry was looked for, except any that an order of spins or orbitals brings, so the crystal may be unstable against one.", "The hull is built from a list of measured and predicted phases of these elements, in the same method. Most of those were relaxed by a learned potential and then loosely by DFT, which in a few left the potential's cell as it was.", "The energies of the metals with a U, and of O₂, F₂ and Cl₂, each have a shift that is fitted to measured formation enthalpies.", "A label such as Fe1 counts that element's sites, in the structure's order.", "The formation energy is relative to hcp Tb (taken without spin, though weak 5d moments would lower that metal by about 20 meV per atom in r²SCAN with 4f frozen), Fe's fitted energy and O₂'s fitted energy.", "Our list of phases has no other structure of this formula, so none was compared.", "Tb is calculated as trivalent, with its 4f electrons held in the core, so their moment and levels are left out. Its PAW file is pslibrary's, regenerated with an added f projector that was set by agreement with VASP.", "Holding 4f in the core leaves false steps in formation energy from one lanthanide to the next. In our tests against measurement, and relative to La₂O₃, the sesquioxides in plain r²SCAN are bound too weakly by 0.4 eV for each Pr, 0.25 for Nd and 0.1 for Sm, and too strongly by up to 0.1 for Tb to Er and 0.2 for Tm. Gd's and Lu's, with 4f in the valence, are 0.15 and 0.2 too weak on that scale. The steps are smaller in alloys. The energy above the hull mostly cancels these steps. A frozen 4f shell overstates the lanthanides' contraction. In our r²SCAN tests against measured cells, insulators' volumes were typically 2% too large with Pr or Nd and 1 to 2% too small with Dy to Tm, against 0.5% too large with Y, La or Lu. Tb's filled 4f level can really lie above the anions' bands, and narrow the gap greatly. Tb₂O₃'s measured optical gap is 3.8 eV (quoted by Gillen et al., arXiv:1208.0503), while in our test HSE06 gave 5.1 with Tb's 4f shell frozen.", "In our tests on oxides, the gap in r²SCAN with a U missed measured ones by 0.5 eV on average, and was about as often too wide as too narrow.", "r²SCAN+U can choose the wrong magnetic order, or give one to a crystal that really has none."], "values": {"formation_energy_eV_per_atom": -2.595, "energy_above_hull_meV_per_atom": 0, "band_gap_eV": 2.2, "gap_is_direct": false, "least_direct_gap_eV": 2.32, "density_g_per_cm3": 6.58, "volume_Å3_per_atom": 11.96, "magnetic_order_without_4f_moments": "ferrimagnetic", "kind_of_order_is_decided_in_this_method": true, "net_moment_without_4f_moments_μB_per_formula_unit": 5.0, "dimensions_of_bonding": 3, "is_polar": false, "nearest_neighbours_Å": {"Fe–O": 1.87, "Tb–O": 2.36}, "neighbours": {"Tb": "8 O (4 at 2.36 and 4 at 2.44 Å)", "Fe1": "6 O at 2.02 Å [FeO₆ octahedron, angles 84 to 96°]", "Fe2": "4 O at 1.87 Å [FeO₄ tetrahedron, angles 99 to 115°]", "O": "2 Fe at 1.87 and 2.02 Å (126° apart) and 2 Tb at 2.36 and 2.44 Å"}, "shortest_distances_of_other_pairs_Å": {"Tb–Fe": 3.1, "Fe–Fe": 3.47, "Tb–Tb": 3.8}, "lowest_mixture_of_other_formulas": [{"formula": "TbFeO3", "space_group": "Pnma", "share_of_atoms": 0.75, "formation_energy_eV_per_atom": -2.89, "structure_is_from": "the Materials Project"}, {"formula": "Fe2O3", "space_group": "R-3c", "share_of_atoms": 0.25, "formation_energy_eV_per_atom": -1.703, "structure_is_from": "the Materials Project"}], "energy_above_that_mixture_meV_per_atom": -2}, "measured": ["Measured at an unlisted temperature: a = 12.435 Å (Izvestiya Akademii Nauk SSSR, Neorganicheskie Materialy 9, 809, 1973; COD 1525935). The relaxed volume is 0.5% smaller. In the measured cell, the relaxed fractional coordinates put every atom within 0.02 Å of its measured place.", "Measured: density 6.55 g/cm³ (garnet, X-ray density).", "Measured: density 6.53 g/cm³ (garnet).", "Measured: volume 12.02 Å³/atom (diffraction)."], "structure": {"cell": {"a": 12.414}, "sites": [["Tb", "24c", 0.125, 0, 0.25], ["Fe", "16a", 0, 0, 0], ["Fe", "24d", 0.375, 0, 0.25], ["O", "96h", 0.0272, 0.0567, 0.6505]], "relaxed_in": "r²SCAN+U (U = 2.5 eV on Fe)", "before_relaxation": {"source": "a measured one from the Crystallography Open Database", "space_group": "Ia-3d", "cell": {"a": 12.435}, "sites": [["Tb", "24c", 0.125, 0, 0.25], ["Fe", "16a", 0, 0, 0], ["Fe", "24d", 0.375, 0, 0.25], ["O", "96h", 0.0271, 0.0562, 0.6495]]}}, "notes_on_the_results": {"notes": ["Through its 8 O, Tb shares edges with 4 Tb and 6 Fe, and corners with 4 Fe. Through its 6 O, Fe1 shares edges with 6 Tb, and corners with 6 Fe (Fe–O–Fe 126°). Through its 4 O, Fe2 shares edges with 2 Tb, and corners with 4 Tb and 4 Fe (Fe–O–Fe 126°).", "The relaxed crystal is itself among the listed phases, one from the Materials Project, and the Materials Project or the COD lists a sample in its space group.", "Occupations of the d shells' natural orbitals, out of 1 for each spin, with U = 2.5 eV on Fe: Fe1, majority 1.00 × 3, 0.99 × 2 and minority 0.27 × 2, 0.09 × 3; Fe2, majority 1.00, 0.99 × 4 and minority 0.23 × 2, 0.19, 0.14, 0.12.", "The band gap runs from the top of the valence bands at Γ in the majority spin to the bottom of the conduction bands at Γ in the other. The least direct gap within one spin lies at Γ."]}, "run_times": {"relaxation_and_ground_state": ["The learned potential PET-OMat, first guess at the structure, which DFT may not use (80 atoms): 15 s on 4 vCPUs (AMD EPYC).", "Our DFT code, r²SCAN+U single point, 82 runs (spin-polarised): from 12 s to 2.4 min (both of those: 80 atoms, 2×2×2 k-mesh, light settings) on 16 vCPUs, summing to 47 min.", "Our DFT code, r²SCAN+U single point (80 atoms, 2×2×2 k-mesh, light settings): 40 s on 4 vCPUs (Intel Xeon).", "Our DFT code, r²SCAN+U relaxation, 2 runs (80 atoms, 3×3×3 k-mesh, spin-polarised): 52 s (6 steps) and 56 s (5 steps) on 16 vCPUs (AMD EPYC).", "Our DFT code, r²SCAN+U single point with band energies, 3 runs (80 atoms, 4×4×4 k-mesh, spin-polarised): from 49 s to 86 s (both of those: bands at 8 k-points) on 16 vCPUs, summing to 3.1 min.", "Together these used 14 vCPU-hours."]}}